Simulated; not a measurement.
{"formula": "CuScO2", "space_group": "R-3m", "property": "large polarons", "method": {"name": "r²SCAN, by Fröhlich's model and Feynman's solution of it, from the band masses, the Born charges and the vibrations at Γ", "program": "dft", "known_error": "In our tests on six simple semiconductors and halides, the electrons' coupling lay within 20% of the value that follows from measurements in five (listed by Devreese, arXiv:cond-mat/0004497) and was half of it in CuCl (whose measured phonon we took from memory), and holes, edges of d or f bands and compounds of Pb, Bi or Po weren't tested."}, "notes": ["Masses are in electron masses, at the polar phonons' energy from each band edge, and α is the Fröhlich coupling. The model leaves out short-range forces, which can trap a carrier whatever its α.", "Here k is in the reciprocal vectors of the cell that is given.", "The remaining notes are on the crystal's structure and ground state.", "r²SCAN binds monovalent Cu in oxides too weakly against divalent Cu and the metal, by about 0.1 eV for each Cu atom in our test against measurement. So it makes Cu₂O unstable against CuO and Cu, though the real one is stable.", "r²SCAN puts Cu's and Ag's filled d levels too high, so such a compound's gap is typically 0.8 to 1.5 eV too narrow, and can close."], "values": {"electron_frohlich_coupling": 1.3, "electron_polaron_binding_meV": 89, "electron_polaron_mass_m_e": 1.0, "hole_frohlich_coupling": 2.23, "hole_polaron_binding_meV": 155, "hole_polaron_mass_m_e": null, "mean_longitudinal_polar_phonon_meV": 68}, "structure": {"cell": {"a": 3.216, "c": 17.031}, "sites": [["Cu", "3a", 0, 0, 0], ["Sc", "3b", 0, 0, 0.5], ["O", "6c", 0, 0, 0.107]], "relaxed_in": "r²SCAN", "starting_structure": "a measured one from the Crystallography Open Database"}, "ground_state": {"method": "r²SCAN", "program": "dft", "energy_above_hull_meV_per_atom": 12, "magnetic_order": "none"}, "notes_on_the_results": {"notes": ["ε∞ is 5.51 and ε₀ is 12.5, and 1/ε∞ − 1/ε₀, as a mean over directions, is 0.0997. The longitudinal polar modes that screen most lie between 55 and 89 meV.", "Electrons, at the zone-boundary point k = (0.5, 0, 0.5): the conductivity mass is 0.75, and α uses ⟨√m⟩² = 0.83. Summed over the polar modes, α is 1.30, and with a mean phonon of 68 meV the length √(ħ/2mω) is 8.2 Å. The polaron is bound by 89.5 meV, and its mass is 1.0. With the band's anisotropy, the coupling adds to the polaron's mass, to first order, as α = 1.55 would in a round band. By direction and band, the masses run from about 0.37 to 2.4 or more, so one mass stands for them only roughly.", "Holes, at the zone-boundary point k = (0.5, 0, 0.5): the conductivity mass is 1.4, and α uses ⟨√m⟩² = 2.4. Summed over the polar modes, α is 2.23, and with a mean phonon of 68 meV the length √(ħ/2mω) is 4.8 Å. The polaron is bound by 155 meV, and its mass is 3.3. With the band's anisotropy, the coupling adds to the polaron's mass, to first order, as α = 4.07 would in a round band. By direction and band, the masses run from about 0.38 to 80 or more, so one mass stands for them only roughly. So heavy a carrier, with so short a length, may really be a small polaron, which this model doesn't describe. Many carriers would lie further from the edge than the band was followed, so the conductivity mass and the polaron's mass are rough. The band is no ellipsoid, and by a rough estimate its warping could change the polaron's mass by over a fifth. So the polaron's mass counts as no value. By another interpolation of the bands, summed over the whole zone with any other valleys, the conductivity mass is about 2.3 instead.", "Each band within 0.12 eV of an edge is calculated out to 0.4 Å⁻¹ from it, and interpolated smoothly between the calculated directions. The conductivity mass is from the carriers' mean squared speed in those bands, by Boltzmann's weights. Their kT is set to two fifths of the phonons' energy, so that a parabolic band's current would be carried at that energy.", "For the coupling and the range of masses, a band is taken as a parabola in each direction, which understates α and the polaron's mass where it flattens further out. Where it doesn't reach the phonons' energy, the parabola is fitted where it comes nearest to that, and is rough. In the coupling, a split-off band counts by its Boltzmann factor at 300 K, or is left out if it's over 0.04 eV away and flat in some direction. A polaron's mass is the conductivity mass times the factor that Feynman's whole solution gives for the ellipsoid that best fits its band."]}, "run_times": {"this_property": ["r²SCAN DFPT Γ-point phonons, permittivity and Born charges with their ground state (4 atoms, 338 k-points, 2,704-point k-mesh for the field's response in a reduced basis): 5.1 min on 16 vCPUs (Intel Xeon).", "r²SCAN single point with band energies, 10 runs (4 atoms, 196 k-points): from 2 s (bands at 19 k-points) to 7 s (bands at 169 k-points) on 4 vCPUs (Intel Xeon), summing to 45 s.", "Together these used 85 vCPU-minutes."]}}